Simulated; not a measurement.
{"material": "Pt(111) on TaN(10−10) (tungsten carbide structure)", "family": "metal films on ceramics with which they would react", "design": {"metal": "Pt(111)", "substrate": "theta-TaN(10-10)"}, "interface": "Pt(111) on TaN(10−10) (tungsten carbide structure)", "metal_structure": "fcc", "model": "A clean film on a clean face, at 0 K. It is strained to a common cell with at least six of its atoms to a layer, and never to a smaller one or a multiple of that, even where the two lattices match, so it usually meets the face at many different sites. The work of adhesion is the work to part them, or twice the metal's surface energy if that is less. The contact angle follows from it by the Young–Dupré equation.", "method": "r²SCAN+rVV10 with PAW at 450 eV, in the DFT code. The learned potential PET-MAD searched for the face's reconstruction and the film's placing, and DFT relaxed the lowest that it found, with the ceramic's lower half held and the film's outer layers rigid. There is no dipole correction. Each material's crystal and surface energy, and an insulator's band edges, were calculated once beforehand, and aren't among this design's timed runs.", "check_against_measurements": {"summary": "This method failed its check. On 45 pairs that would react, changes in the work of adhesion were 1.3 J/m² from those of liquid drops, mostly read at second hand, where 0.45 was allowed and predicting none gives 0.94. Under half of the large changes had the right sign. The drops' works were divided by 0.78, for temperature. A real drop lies on the products of its reaction, while this film lies on the unreacted crystal. The angle was not scored, and the height and any barrier are unchecked.", "properties": {}}, "work_of_adhesion_J_per_m2": 2.46, "work_to_part_J_per_m2": 2.46, "work_to_part_before_sides_relax_J_per_m2": 2.82, "work_to_part_by_PET_MAD_J_per_m2": 1.38, "given_back_as_sides_relax_J_per_m2": {"film": 0.3, "ceramic": 0.07}, "contact_angle_degrees": 80, "metal_surface_energy_J_per_m2": 2.1, "ceramic_surface_energy_mean_of_both_faces_J_per_m2": 2.44, "first_layer_above_highest_ceramic_atom_angstrom": 1.99, "first_layer_to_nearest_ceramic_atom": {"Pt–Ta": {"least_angstrom": 2.79, "mean_angstrom": 2.97, "film_atoms": 14, "film_atoms_near_the_least": 12, "near_means_within_angstrom": 0.35}, "Pt–N": {"least_angstrom": 2.06, "mean_angstrom": 2.26, "film_atoms": 14, "film_atoms_near_the_least": 11, "near_means_within_angstrom": 0.35}}, "in_the_top_angstrom_of_a_cell_of_the_bare_face": "1 N and 1 Ta", "area_angstrom2": 92.8, "film_principal_strains": [0.0437, -0.0481], "angle_as_laid_between_film_shortest_in_plane_bond_and_face_shortest_repeat_degrees": 21.4, "k_mesh": [3, 3, 1], "crystals": ["TaN is indexed in P-6m2, with a = 2.930 Å, c = 2.880 Å, as DFT relaxed it. It started from the Crystallography Open Database's entry 1538016, which PET-MAD relaxed first."], "structure_relaxed_by_PET_MAD": {"cell_angstrom": [[-8.789, 2.88, 0.0], [-5.86, -8.64, 0.0], [0.0, 0.0, 28.569]], "elements": ["Ta", "Ta", "Ta", "Ta", "Ta", "Ta", "Ta", "Ta", "Ta", "Ta", "Ta", "N", "N", "N", "N", "N", "N", "N", "N", "N", "N", "N", "Ta", "Ta", "Ta", "Ta", "Ta", "Ta", "Ta", "Ta", "Ta", "Ta", "Ta", "N", "N", "N", "N", "N", "N", "N", "N", "N", "N", "N", "Ta", "Ta", "Ta", "Ta", "Ta", "Ta", "Ta", "Ta", "Ta", "Ta", "Ta", "N", "N", "N", "N", "N", "N", "N", "N", "N", "N", "N", "Ta", "Ta", "Ta", "Ta", "Ta", "Ta", "Ta", "Ta", "Ta", "Ta", "Ta", "N", "N", "N", "N", "N", "N", "N", "N", "N", "N", "N", "Pt", "Pt", "Pt", "Pt", "Pt", "Pt", "Pt", "Pt", "Pt", "Pt", "Pt", "Pt", "Pt", "Pt", "Pt", "Pt", "Pt", "Pt", "Pt", "Pt", "Pt", "Pt", "Pt", "Pt", "Pt", "Pt", "Pt", "Pt", "Pt", "Pt", "Pt", "Pt", "Pt", "Pt", "Pt", "Pt", "Pt", "Pt", "Pt", "Pt", "Pt", "Pt", "Pt", "Pt", "Pt", "Pt", "Pt", "Pt", "Pt", "Pt", "Pt", "Pt", "Pt", "Pt", "Pt", "Pt"], "positions_angstrom": [[-7.348, -7.217, 5.958], [-4.418, 1.423, 5.958], [-7.348, 1.423, 5.958], [-4.418, -4.337, 5.958], [-7.348, -4.337, 5.958], [-10.278, -4.337, 5.958], [-13.208, -4.337, 5.958], [-1.488, -1.457, 5.958], [-4.418, -1.457, 5.958], [-7.348, -1.457, 5.958], [-10.278, -1.457, 5.958], [-5.885, -5.778, 5.5], [-8.814, -5.778, 5.5], [-11.744, -5.778, 5.5], [-2.955, -2.898, 5.5], [-5.885, -2.898, 5.5], [-8.814, -2.898, 5.5], [-11.744, -2.898, 5.5], [-0.025, -0.018, 5.5], [-2.955, -0.018, 5.5], [-5.885, -0.018, 5.5], [-8.814, -0.018, 5.5], [-5.859, -5.761, 8.303], [-8.789, -5.761, 8.303], [-11.719, -5.761, 8.303], [-2.93, -2.881, 8.303], [-5.859, -2.881, 8.303], [-8.789, -2.881, 8.303], [-11.719, -2.881, 8.303], [-8.789, 2.879, 8.303], [-2.93, -0.001, 8.303], [-5.859, -0.001, 8.303], [-8.789, -0.001, 8.303], [-7.324, -4.32, 9.175], [-10.254, -4.32, 9.175], [-13.184, -4.32, 9.175], [-4.395, -1.44, 9.175], [-7.324, -1.44, 9.175], [-10.254, -1.44, 9.175], [-4.395, -4.32, 9.175], [-7.324, -7.2, 9.175], [-4.395, 1.44, 9.175], [-7.324, 1.44, 9.175], [-1.465, -1.44, 9.175], [-7.32, -5.758, 10.873], [-10.251, -5.758, 10.852], [-13.184, -5.759, 10.85], [-4.394, -2.881, 10.884], [-7.322, -2.88, 10.868], [-10.258, -2.878, 10.852], [-4.402, -5.758, 10.869], [-1.463, -0.002, 10.859], [-4.388, -0.002, 10.854], [-7.318, -0.002, 10.846], [-10.255, -0.002, 10.862], [-5.864, -4.322, 11.742], [-8.79, -4.315, 11.699], [-11.728, -4.319, 11.683], [-2.923, -1.447, 11.72], [-5.847, -1.441, 11.7], [-8.785, -1.443, 11.678], [-2.936, -4.325, 11.704], [-5.867, -7.201, 11.705], [-8.778, -7.202, 11.694], [-5.846, 1.44, 11.675], [-8.78, 1.433, 11.686], [-5.897, -5.763, 13.514], [-8.8, -5.742, 13.438], [-11.72, -5.748, 13.409], [-2.925, -2.87, 13.5], [-5.858, -2.886, 13.509], [-8.806, -2.872, 13.427], [-11.743, -2.885, 13.428], [-8.787, 2.864, 13.43], [-2.91, -0.001, 13.445], [-5.83, 0.02, 13.415], [-8.761, -0.001, 13.41], [-7.399, -4.277, 14.141], [-10.305, -4.304, 14.042], [-13.234, -4.356, 14.06], [-4.399, -1.382, 14.113], [-7.305, -1.419, 14.042], [-10.25, -1.44, 14.049], [-4.372, -4.363, 14.136], [-7.348, -7.251, 14.106], [-4.348, 1.496, 14.029], [-7.265, 1.442, 14.012], [-1.397, -1.486, 14.083], [-10.074, -1.656, 16.117], [-12.716, -2.148, 16.123], [-13.604, -4.795, 16.093], [-9.338, 1.098, 16.016], [-14.467, -0.176, 16.359], [-15.27, -2.767, 16.414], [-16.418, -5.121, 16.088], [-11.782, 0.349, 16.358], [-17.065, -0.911, 16.113], [-18.666, -3.798, 16.041], [-13.51, 2.257, 16.074], [-10.922, -4.266, 16.048], [-21.333, -4.337, 16.007], [-16.266, 1.746, 16.102], [-8.625, -0.302, 18.405], [-11.302, -1.01, 18.585], [-12.343, -3.64, 18.402], [-13.439, -6.315, 18.434], [-13.039, 1.102, 18.594], [-14.065, -1.608, 18.616], [-15.11, -4.306, 18.562], [-10.313, 1.743, 18.474], [-15.793, 0.484, 18.583], [-16.864, -2.286, 18.533], [-17.886, -4.903, 18.443], [-18.426, -0.181, 18.41], [-19.544, -2.863, 18.445], [-14.72, 3.153, 18.384], [-7.345, 0.786, 20.803], [-10.065, 0.169, 20.803], [-11.112, -2.505, 20.803], [-12.158, -5.179, 20.803], [-11.739, 2.227, 20.803], [-12.786, -0.448, 20.803], [-13.832, -3.122, 20.803], [-14.878, -5.796, 20.803], [-14.46, 1.609, 20.803], [-15.506, -1.065, 20.803], [-16.553, -3.739, 20.803], [-17.18, 0.992, 20.803], [-18.227, -1.682, 20.803], [-19.273, -4.356, 20.803], [-9.856, -1.408, 23.069], [-12.576, -2.025, 23.069], [-13.623, -4.699, 23.069], [-8.81, 1.266, 23.069], [-14.251, 0.032, 23.069], [-15.297, -2.642, 23.069], [-16.343, -5.316, 23.069], [-11.53, 0.649, 23.069], [-16.971, -0.585, 23.069], [-18.018, -3.259, 23.069], [-13.204, 2.706, 23.069], [-10.902, -4.082, 23.069], [-20.738, -3.876, 23.069], [-15.925, 2.089, 23.069]]}, "structure_relaxed_by_DFT": {"cell_angstrom": [[-8.789, 2.88, 0.0], [-5.86, -8.64, 0.0], [0.0, 0.0, 28.569]], "elements": ["Ta", "Ta", "Ta", "Ta", "Ta", "Ta", "Ta", "Ta", "Ta", "Ta", "Ta", "N", "N", "N", "N", "N", "N", "N", "N", "N", "N", "N", "Ta", "Ta", "Ta", "Ta", "Ta", "Ta", "Ta", "Ta", "Ta", "Ta", "Ta", "N", "N", "N", "N", "N", "N", "N", "N", "N", "N", "N", "Ta", "Ta", "Ta", "Ta", "Ta", "Ta", "Ta", "Ta", "Ta", "Ta", "Ta", "N", "N", "N", "N", "N", "N", "N", "N", "N", "N", "N", "Ta", "Ta", "Ta", "Ta", "Ta", "Ta", "Ta", "Ta", "Ta", "Ta", "Ta", "N", "N", "N", "N", "N", "N", "N", "N", "N", "N", "N", "Pt", "Pt", "Pt", "Pt", "Pt", "Pt", "Pt", "Pt", "Pt", "Pt", "Pt", "Pt", "Pt", "Pt", "Pt", "Pt", "Pt", "Pt", "Pt", "Pt", "Pt", "Pt", "Pt", "Pt", "Pt", "Pt", "Pt", "Pt", "Pt", "Pt", "Pt", "Pt", "Pt", "Pt", "Pt", "Pt", "Pt", "Pt", "Pt", "Pt", "Pt", "Pt", "Pt", "Pt", "Pt", "Pt", "Pt", "Pt", "Pt", "Pt", "Pt", "Pt", "Pt", "Pt", "Pt", "Pt"], "positions_angstrom": [[-7.348, -7.217, 5.958], [-4.418, 1.423, 5.958], [-7.348, 1.423, 5.958], [-4.418, -4.337, 5.958], [-7.348, -4.337, 5.958], [-10.278, -4.337, 5.958], [-13.208, -4.337, 5.958], [-1.488, -1.457, 5.958], [-4.418, -1.457, 5.958], [-7.348, -1.457, 5.958], [-10.278, -1.457, 5.958], [-5.885, -5.778, 5.5], [-8.814, -5.778, 5.5], [-11.744, -5.778, 5.5], [-2.955, -2.898, 5.5], [-5.885, -2.898, 5.5], [-8.814, -2.898, 5.5], [-11.744, -2.898, 5.5], [-0.025, -0.018, 5.5], [-2.955, -0.018, 5.5], [-5.885, -0.018, 5.5], [-8.814, -0.018, 5.5], [-5.859, -5.761, 8.303], [-8.789, -5.761, 8.303], [-11.719, -5.761, 8.303], [-2.93, -2.881, 8.303], [-5.859, -2.881, 8.303], [-8.789, -2.881, 8.303], [-11.719, -2.881, 8.303], [-8.789, 2.879, 8.303], [-2.93, -0.001, 8.303], [-5.859, -0.001, 8.303], [-8.789, -0.001, 8.303], [-7.324, -4.32, 9.175], [-10.254, -4.32, 9.175], [-13.184, -4.32, 9.175], [-4.395, -1.44, 9.175], [-7.324, -1.44, 9.175], [-10.254, -1.44, 9.175], [-4.395, -4.32, 9.175], [-7.324, -7.2, 9.175], [-4.395, 1.44, 9.175], [-7.324, 1.44, 9.175], [-1.465, -1.44, 9.175], [-7.318, -5.76, 10.866], [-10.25, -5.759, 10.847], [-13.185, -5.759, 10.844], [-4.396, -2.881, 10.877], [-7.318, -2.88, 10.864], [-10.258, -2.879, 10.848], [-4.404, -5.76, 10.864], [-1.464, -0.0, 10.852], [-4.388, -0.0, 10.85], [-7.32, -0.001, 10.842], [-10.259, -0.0, 10.857], [-5.864, -4.322, 11.74], [-8.789, -4.316, 11.696], [-11.729, -4.319, 11.684], [-2.928, -1.44, 11.721], [-5.851, -1.436, 11.704], [-8.788, -1.441, 11.677], [-2.938, -4.326, 11.706], [-5.868, -7.204, 11.707], [-8.78, -7.198, 11.698], [-5.85, 1.445, 11.677], [-8.785, 1.438, 11.684], [-5.883, -5.763, 13.482], [-8.795, -5.753, 13.418], [-11.722, -5.756, 13.384], [-2.928, -2.874, 13.47], [-5.856, -2.88, 13.489], [-8.793, -2.874, 13.394], [-11.73, -2.884, 13.402], [-8.792, 2.87, 13.404], [-2.922, 0.001, 13.421], [-5.85, 0.012, 13.386], [-8.78, -0.001, 13.379], [-7.397, -4.291, 14.09], [-10.297, -4.312, 14.006], [-13.224, -4.358, 14.028], [-4.398, -1.382, 14.062], [-7.322, -1.415, 14.018], [-10.243, -1.45, 14.017], [-4.373, -4.363, 14.082], [-7.34, -7.249, 14.06], [-4.357, 1.486, 13.993], [-7.276, 1.444, 13.982], [-1.406, -1.474, 14.042], [-10.069, -1.666, 16.067], [-12.686, -2.148, 16.051], [-13.547, -4.785, 16.052], [-9.35, 1.057, 15.97], [-14.459, -0.166, 16.268], [-15.228, -2.744, 16.341], [-16.336, -5.09, 16.039], [-11.788, 0.354, 16.266], [-17.037, -0.907, 16.041], [-18.665, -3.843, 15.992], [-13.531, 2.254, 16.004], [-10.876, -4.287, 16.002], [-21.347, -4.336, 15.964], [-16.281, 1.759, 16.058], [-8.599, -0.278, 18.346], [-11.273, -0.99, 18.495], [-12.304, -3.619, 18.342], [-13.397, -6.305, 18.38], [-13.011, 1.112, 18.507], [-14.02, -1.58, 18.529], [-15.055, -4.288, 18.484], [-10.282, 1.765, 18.406], [-15.767, 0.497, 18.498], [-16.818, -2.273, 18.455], [-17.838, -4.889, 18.372], [-18.392, -0.173, 18.348], [-19.509, -2.855, 18.376], [-14.674, 3.153, 18.313], [-7.36, 0.782, 20.695], [-10.081, 0.165, 20.695], [-11.127, -2.509, 20.695], [-12.173, -5.184, 20.695], [-11.755, 2.222, 20.695], [-12.801, -0.452, 20.695], [-13.848, -3.126, 20.695], [-14.894, -5.801, 20.695], [-14.475, 1.605, 20.695], [-15.522, -1.069, 20.695], [-16.568, -3.744, 20.695], [-17.196, 0.988, 20.695], [-18.242, -1.686, 20.695], [-19.289, -4.361, 20.695], [-9.871, -1.412, 22.961], [-12.592, -2.029, 22.961], [-13.638, -4.704, 22.961], [-8.825, 1.262, 22.961], [-14.266, 0.028, 22.961], [-15.312, -2.646, 22.961], [-16.359, -5.321, 22.961], [-11.546, 0.645, 22.961], [-16.987, -0.589, 22.961], [-18.033, -3.264, 22.961], [-13.22, 2.702, 22.961], [-10.918, -4.086, 22.961], [-20.754, -3.881, 22.961], [-15.94, 2.085, 22.961]]}, "notes_on_the_results": {"warnings": ["By PET-MAD's energies of known phases, these two would react, by 0.19 eV an atom. This is their contact before any new phase has grown."]}, "run_times": ["search of a film's placings with PET-MAD (144 atoms): 106 s on 16 vCPUs (Intel Xeon).", "r²SCAN+rVV10 relaxation of a slab, 5 runs (56 to 144 atoms): 93 to 439 s each on 16 vCPUs (AMD EPYC, Intel Xeon)."]}